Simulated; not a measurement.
{"formula": "RbNa2GaP2", "space_group": "Ibam", "property": "relaxed structure and formation energy", "method": {"name": "r²SCAN+rVV10", "program": "dft"}, "notes": ["A learned potential took the relaxation's first steps, and DFT finished it. No distortion of lower symmetry was looked for, except any that an order of spins or orbitals brings, so the crystal may be unstable against one.", "The hull is built from a list of measured and predicted phases of these elements, in the same method. Most of those were relaxed by a learned potential and then loosely by DFT, which in a few left the potential's cell as it was.", "Our list of phases has no other structure of this formula, so none was compared.", "The gap in r²SCAN+rVV10 is typically 20 to 30% too narrow, by our tests."], "values": {"formation_energy_eV_per_atom": -0.488, "energy_above_hull_meV_per_atom": 80, "cohesive_energy_eV_per_atom": 2.69, "band_gap_eV": 1.31, "gap_is_direct": true, "least_direct_gap_eV": 1.31, "density_g_per_cm3": 2.84, "volume_Å3_per_atom": 25.6, "magnetic_order": "none", "dimensions_of_bonding": 3, "is_polar": false, "nearest_neighbours_Å": {"Ga–P": 2.43, "Na–P": 2.77, "Rb–Rb": 3.32}, "neighbours": {"Rb": "2 Rb at 3.32 Å, 4 P at 3.44 Å and 8 Na (4 at 3.87 and 4 at 4.10 Å)", "Na": "5 P (2 at 2.77 to 2.86 and 3 at 3.22 to 3.44 Å), 2 Ga at 2.97 Å, 4 Rb (2 at 3.87 and 2 at 4.10 Å) and 2 Na at 3.90 Å", "Ga": "4 P at 2.43 Å and 4 Na at 2.97 Å [GaP₄ tetrahedron, angles 94 to 124°]", "P": "2 Ga at 2.43 Å (86° apart), 5 Na (2 at 2.77 to 2.86 and 3 at 3.22 to 3.44 Å) and 2 Rb at 3.44 Å"}, "shortest_distances_of_other_pairs_Å": {"Ga–Ga": 3.32}, "lowest_mixture_of_other_formulas": [{"formula": "RbNa8Ga3P6", "space_group": "Pnma", "share_of_atoms": 0.6, "formation_energy_eV_per_atom": -0.55, "structure_is_from": "the Materials Project"}, {"formula": "Rb2NaGaP2", "space_group": "Ibam", "share_of_atoms": 0.4, "formation_energy_eV_per_atom": -0.595, "structure_is_from": "OQMD"}], "energy_above_that_mixture_meV_per_atom": 80}, "structure": {"cell": {"a": 8.299, "b": 11.165, "c": 6.631}, "sites": [["Rb", "4a", 0, 0, 0.25], ["Na", "8j", 0.161, 0.3139, 0], ["Ga", "4b", 0.5, 0, 0.25], ["P", "8j", 0.1644, 0.6025, 0]], "relaxed_in": "r²SCAN+rVV10", "before_relaxation": {"source": "a calculated one from the Open Quantum Materials Database", "space_group": "Ibam", "cell": {"a": 7.99, "b": 11.916, "c": 6.664}, "sites": [["Rb", "4a", 0, 0, 0.25], ["Na", "8j", 0.1558, 0.3053, 0], ["Ga", "4b", 0.5, 0, 0.25], ["P", "8j", 0.1676, 0.6017, 0]]}}, "notes_on_the_results": {"notes": ["Through its 5 P, Na shares faces with 2 Ga, edges with 7 Na, and corners with 6 Na (Na–P–Na 102 to 149°) and 4 Ga. Through its 4 P, Ga shares faces with 4 Na, edges with 2 Ga, and corners with 8 Na. That count leaves out Rb.", "The formation energy is relative to bcc Rb, bcc Na, α-Ga and black P (measured enthalpies usually start from red P or else from white P, which lies higher).", "No moments survive from a start with parallel spins.", "The band gap is direct, at Γ."], "on_the_method": {"known_error": "On compounds with a large volume per atom in our tests, it missed measured formation enthalpies by 0.06 eV per atom and volumes by 1.7% on average. Its competing phases and elements may have used any of our builds. Put on one zero, their energies agreed within 0.13 meV per atom in nine of ten, but about one magnetic run in fifty ended in another state."}}, "run_times": {"relaxation_and_ground_state": ["The learned potential PET-MAD, first guess at the structure, which DFT may not use (12 atoms): 14 s on 4 vCPUs (AMD EPYC).", "r²SCAN+rVV10 single point, 2 runs (12 atoms): 10 s (32 k-points, spin-polarised) and 12 s (144 k-points) on 4 vCPUs (Intel Xeon).", "r²SCAN+rVV10 relaxation (12 atoms, 32 k-points, 5 steps): 9 s on 4 vCPUs (AMD EPYC).", "r²SCAN+rVV10 single point with band energies (12 atoms, 32 k-points, bands at 54 k-points): 7 s on 16 vCPUs (Intel Xeon).", "r²SCAN+rVV10 single point with band energies (12 atoms, 32 k-points, bands at 4 k-points): 8 s on 4 vCPUs (Intel Xeon).", "Together these used 5.4 vCPU-minutes."]}}